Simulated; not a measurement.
{"formula": "CdGeAsP", "space_group": "I2_12_12_1", "property": "point defect", "of": {"defect": "Gd on Cd's site"}, "method": {"name": "HSE06 supercell at one k-point, with the atoms held where r²SCAN left them after a search in PBEsol, and corrected for its size, with the 4f electrons of Gd held in the core, as many as Gd³⁺ has", "program": "VASP 6.6.1, with our DFT code for the band gap and the permittivities, and pydefect 0.10.1 for the correction", "known_error": "This sort of defect wasn't checked systematically, but donors' levels deeper than 0.1 eV were 0.3 eV from measured ones on average, and anion vacancies' 0.5 eV; any level at which the 4f shell of Gd gains or loses an electron is missing, and so is any charge that needs one."}, "notes": ["Charges from +1 to −3 were calculated, in a supercell of 48 atoms whose images lie 10.8 Å apart. There, at one mean-value k-point, away from Γ, VASP relaxed 21 defect structures with PBEsol, and then, with r²SCAN, the best at each charge that the defect held. A relaxation stops, often at its first step in the second functional, once it is predicted to gain under 4 meV more in the first or 8 meV in the second, and that gain is counted. One that runs out of steps may have up to 50 meV left. The size correction (after Kumagai and Oba) uses a static permittivity of 14.8 to 14.9 by axis.", "Only the nearest neighbours are listed, so longer bonds may be left out.", "A shallow level's depth isn't the hybrid's own, since the model takes its mass and permittivity from the study in r²SCAN."], "caution": "Some of these results are doubtful; see the notes after them.", "structure": {"cell": {"a": 5.821, "b": 5.907, "c": 11.077}, "sites": [["Cd", "4c", 0, 0.25, 0.1162], ["Ge", "4c", 0, 0.25, 0.622], ["As", "4a", 0.2748, 0, 0.25], ["P", "4b", 0.25, 0.5369, 0]], "relaxed_in": "r²SCAN", "starting_structure": "a calculated one from the Materials Project"}, "values": {"host_band_gap_eV": 1.05, "stable_charges": [1, 0], "transition_levels": [{"charges": "+1/0", "above_valence_band_eV": 1.05, "below_conduction_band_eV": 0.0, "kind": "shallow donor"}]}, "ground_state": {"method": "r²SCAN", "program": "our DFT code", "energy_above_hull_meV_per_atom": 6, "magnetic_order": "none"}, "notes_on_the_results": {"notes": ["VASP then ran HSE06 on two of the defect's structures and on the perfect cell, with the atoms held. Those are the states that were stable in r²SCAN or might become so, and the hybrid hasn't tested any other charge. The valence-band top is the perfect cell's highest level, moved by r²SCAN's step from its k-point to the true top, and the gap of 1.1 eV is HSE06's by our DFT code.", "As the Fermi level rises through the gap, the defect's charge goes from +1 to 0. (+1/0) is shallow: no deeper state of its electron was found, and a hydrogen-like model with a calculated band mass of 0.083 free-electron masses binds it by under 0.01 eV. No negative state was found to be stable in the gap.", "Counting from the valence-band top, the study from r²SCAN's energies, in the same gap, has (+1/0) shallow, under 0.01 eV from the conduction-band bottom by a hydrogen-like model.", "At a charge of +1, it has 2 P at 2.72 Å and 2 As at 2.78 Å, where Cd had 2 P at 2.58 Å and 2 As at 2.63 Å.", "At a charge of −3 at least one starting structure didn't settle, or rearranged the whole cell, and is left out. The 4f electrons of Gd are held in the core, so any band edge, level or trapping that they would bring is left out.", "The remaining notes are on the crystal's structure and ground state.", "At its size, the gap in r²SCAN is typically 20 to 40% too narrow, by our tests, and can be under half the real one."]}, "run_times": {"this_property": ["Our DFT code, r²SCAN single point (8 atoms, 48 k-points): 10 s on 4 vCPUs (Intel Xeon Platinum 8259CL).", "Our DFT code, HSE06 single point with band energies (8 atoms, 75 k-points, bands at 3 k-points): 67 s on 16 vCPUs (AMD EPYC).", "Our DFT code, r²SCAN single point with band energies (8 atoms, 5×5×5 k-mesh, bands at 4 k-points): 13 s on 4 vCPUs (Intel Xeon).", "Our DFT code, r²SCAN DFPT Γ-point phonons, permittivity and Born charges with their ground state (8 atoms, 200 k-points, further k-points of its own for the field's response): 2.5 min on 16 vCPUs (AMD EPYC).", "pydefect, finite-size charge corrections, 24 runs: 2 s each on 4 vCPUs, summing to 48 s.", "Its runs, timed or not, include those on the perfect crystal, and the semilocal search for the defect's structures."]}}